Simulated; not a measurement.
{"material": "amorphous SiO₂/largely crystalline HfO₂ with an oxide layer of Tc", "family": "dipole layers between amorphous silica and largely crystalline hafnia", "design": {"dopant": "Tc", "codopant": null, "share": 50}, "added_cations_1e14_per_cm2": {"Tc": 7.26}, "method": "Learned potentials made this structure. NEP89 quenched the two films, and PET-MAD relaxed them, and then, with every mass set to 25 u, melted the middle of the stack at 5000 K, held it at 3200 K for 4.5 ps, cooled it to 1400 K in 9 ps and then to 100 K, and relaxed it. r²SCAN at 500 eV (PAW, Γ point, dipole correction) then relaxed it for up to 12 steps, towards 0.12 eV/Å. Atoms tagged 0 stayed where the potentials put them, and those tagged 2 moved as one body. The undoped stacks' and crystalline oxides' values were calculated beforehand in the DFT code, with the same PAW files. A threshold shift is the vacuum step of a blank, which is the same stack with a layer of HfO₂, less this stack's. In trials with Tc alone, no chain of bonds joined the silica to the hafnia in 8 of 11 cells. The shift of such a cell is that of two separate faces with the oxide between them, and not of a bonded gate stack.", "check_against_measurements": "This method missed its check: for six elements, differences between mean shifts were 0.32 V off, where 0.25 was allowed and predicting no change gives 0.44. That supports a large change's direction, and not its size. The other quantities are unchecked. No measured shift was compared for Tc.", "limits": "There is no silicon channel, gate metal or fixed charge, and the layer was put at the interface by hand. The potentials have no explicit long-range electrostatics. PET-MAD's energies favour large dipoles more than r²SCAN's do, so it probably exaggerates differences between layers. The slab's free faces can set its gap. The melt's height is fixed by an assumed volume for each oxide, which the added thickness mostly repeats.", "note": "This is one small glass. Its step scatters from glass to glass by 0.6 to 1.2 V, depending on the layer, so only the mean of many is a prediction. A state's shares are as the DFT code divides it among the atoms, and another division would give other shares.", "zero_of_the_shifts": "The blank only adds HfO₂ to HfO₂, which should shift nothing, yet its vacuum step lies 0.26 ± 0.05 V from that of the stack with no layer, for an unknown cause. So the zero of these shifts is unsure by about that much, and those from the blank were mostly more negative than the measured ones.", "left_out_of_the_mean_because": "the gap was under 0.2 eV", "r2SCAN": {"vacuum_step_hafnia_less_silica_eV": 0.673, "slab_gap_eV": 0.028, "highest_filled_state_shares": {"Si": 0.0, "O": 0.94, "Hf": 0.04, "Tc": 0.01}, "lowest_empty_state_shares": {"Si": 0.01, "O": 0.47, "Hf": 0.0, "Tc": 0.52}, "threshold_shift_V": -1.94, "largest_force_left_eV_per_angstrom": 1.285, "dopants": {"Tc": {"effective_coordination_number": 3.93, "oxygen_bond_angstrom": 1.726, "share_of_its_oxygens_on_Si": 0.12, "share_of_its_oxygens_on_Hf": 0.35}}, "Si_O_Si_bridges": 46, "oxygens_on_one_Si": 4, "O_O_bonds": 0}, "structure_from_the_learned_potentials": {"cell_angstrom": [10.5, 10.5, 32.0], "elements": "Si O Si O O O O O O Si O O Si O O O Si O O O Si O O O Si O O O O O Si O Si Si Si Si Si Si O O O O O Si Si O O O Si O O Si O Si Si O O Si O Si O O O O Si O O O O O Si O O O O Hf O O O O Hf O O Hf O Hf Hf O O O O O Hf O Hf O Hf O Hf Hf Hf O Hf O Hf O Hf O Hf O O Hf O O Hf O Hf O O O O O O Hf Hf Hf Hf O O O O Hf O O O O O O O O O Hf O O Tc O O O O O O O Tc Tc Tc O O O O Tc O O O Tc Tc O O O O O O O O Tc O O O O O O", "tags": "110101100111101110000000111110101111000111001001001010011001101110010001122221121222121211112112111212122211222112112211121112211222222211112212111111111111111111111111111111111111", "positions_angstrom": [[2.185, 10.159, 13.677], [7.905, 1.86, 10.175], [9.562, 9.841, 6.297], [10.19, 10.33, 11.014], [8.583, 8.67, 5.689], [2.083, 4.595, 11.651], [3.268, 2.399, 10.991], [3.155, 3.699, 7.853], [9.185, 4.072, 5.593], [3.51, 5.288, 11.314], [2.642, 0.159, 9.829], [0.923, 2.167, 11.946], [7.383, 8.151, 9.533], [2.905, 9.26, 7.585], [3.815, 8.332, 9.788], [5.991, 3.492, 9.804], [2.58, 9.178, 9.166], [1.441, 1.63, 7.288], [7.373, 2.01, 5.772], [2.531, 6.176, 7.302], [7.741, 3.559, 6.224], [5.068, 5.57, 7.582], [2.299, 7.861, 5.362], [6.284, 1.317, 8.044], [3.497, 0.817, 11.025], [1.2, 3.099, 9.565], [6.574, 5.894, 14.279], [7.271, 5.056, 11.629], [7.188, 0.175, 12.242], [8.574, 0.166, 7.314], [6.109, 10.063, 11.247], [7.752, 3.458, 7.879], [4.804, 7.713, 10.909], [6.984, 2.503, 8.963], [6.112, 3.9, 11.365], [7.732, 1.634, 11.799], [7.122, 0.737, 6.787], [2.515, 6.272, 5.685], [0.587, 4.054, 7.308], [1.088, 8.599, 9.526], [6.639, 2.703, 12.311], [3.555, 5.479, 9.713], [2.121, 0.061, 5.384], [1.067, 1.28, 5.719], [10.455, 0.916, 12.214], [4.037, 5.784, 5.208], [10.129, 0.573, 5.385], [8.946, 8.077, 10.058], [3.575, 5.255, 8.137], [0.416, 9.106, 6.809], [6.21, 7.176, 10.202], [7.108, 8.424, 6.388], [8.976, 6.798, 13.212], [5.492, 5.781, 6.022], [1.964, 9.177, 6.259], [6.866, 9.626, 9.899], [5.326, 8.845, 11.944], [1.657, 3.068, 8.024], [7.347, 8.009, 7.948], [1.82, 3.106, 11.041], [0.082, 5.047, 18.108], [6.373, 9.893, 6.229], [3.877, 6.764, 11.847], [5.071, 0.694, 10.786], [10.347, 8.756, 10.574], [0.985, 2.749, 5.01], [1.237, 5.369, 5.137], [2.728, 0.34, 15.035], [6.233, 7.219, 5.756], [6.572, 4.59, 5.696], [0.334, 4.105, 5.707], [9.112, 1.7, 12.596], [0.346, 7.925, 11.885], [2.322, 8.237, 25.169], [0.559, 3.304, 26.984], [4.071, 7.124, 25.456], [5.816, 5.717, 24.97], [10.223, 4.862, 20.969], [4.088, 1.619, 23.335], [7.575, 0.497, 26.921], [5.709, 0.231, 22.869], [4.067, 3.308, 26.983], [0.565, 0.495, 26.927], [4.065, 1.873, 25.458], [2.282, 4.227, 21.105], [0.571, 7.121, 25.463], [9.408, 5.569, 22.804], [7.563, 3.307, 26.98], [5.72, 4.054, 21.41], [9.038, 7.125, 16.86], [2.306, 9.356, 21.312], [9.956, 10.174, 18.323], [9.313, 4.456, 26.558], [9.273, 2.263, 21.804], [5.914, 5.434, 22.87], [2.309, 0.46, 24.973], [9.417, 0.411, 22.778], [0.607, 4.31, 23.218], [7.307, 2.699, 21.404], [2.313, 4.456, 26.558], [2.248, 0.237, 22.886], [5.815, 2.988, 25.163], [0.509, 8.378, 21.505], [4.063, 5.748, 26.924], [0.561, 1.87, 25.456], [4.077, 8.556, 26.984], [1.164, 5.658, 19.744], [0.582, 6.907, 23.218], [5.816, 4.458, 26.552], [7.57, 8.556, 26.982], [5.821, 8.24, 25.161], [3.921, 8.19, 21.667], [0.453, 7.422, 19.72], [9.314, 5.716, 24.977], [2.299, 5.48, 22.877], [6.132, 6.802, 21.268], [9.324, 9.709, 26.554], [9.324, 8.238, 25.169], [2.31, 1.691, 21.452], [5.606, 1.52, 21.321], [0.55, 9.623, 23.253], [0.576, 8.553, 26.99], [4.137, 6.868, 23.242], [3.992, 2.913, 21.629], [0.652, 2.948, 21.63], [7.566, 1.872, 25.452], [5.824, 9.706, 26.553], [7.49, 6.788, 23.385], [7.751, 9.457, 22.676], [5.818, 0.464, 24.97], [7.562, 5.749, 26.93], [7.571, 7.124, 25.457], [4.068, 0.497, 26.926], [2.312, 2.984, 25.172], [9.319, 0.463, 24.966], [2.307, 5.712, 24.974], [7.767, 4.336, 22.696], [0.617, 1.633, 23.323], [3.979, 4.338, 23.115], [2.881, 5.83, 18.456], [0.565, 5.745, 26.935], [2.322, 9.706, 26.558], [7.413, 1.48, 23.239], [9.313, 2.991, 25.164], [8.932, 5.678, 17.716], [5.355, 3.619, 16.986], [3.082, 0.115, 12.424], [8.008, 1.023, 20.026], [2.585, 3.238, 15.004], [10.097, 8.452, 14.837], [2.738, 1.955, 17.441], [0.441, 1.86, 15.962], [3.954, 7.167, 18.051], [5.533, 2.748, 18.411], [2.112, 1.888, 15.887], [9.057, 7.311, 21.604], [2.13, 8.539, 13.836], [0.197, 2.14, 19.623], [8.672, 4.181, 14.003], [7.391, 8.117, 21.444], [6.953, 3.261, 19.306], [9.956, 10.022, 21.072], [0.64, 0.111, 13.434], [9.403, 1.13, 18.95], [0.496, 7.63, 13.716], [3.266, 8.14, 16.864], [4.209, 8.078, 19.517], [5.654, 1.111, 18.04], [3.967, 9.598, 23.172], [4.708, 4.401, 11.913], [8.043, 5.925, 19.136], [8.805, 1.965, 17.625], [8.117, 4.574, 16.743], [7.878, 5.478, 13.326], [5.419, 6.574, 17.49], [7.689, 8.647, 19.912], [0.892, 6.091, 14.213], [5.709, 9.179, 21.514], [2.381, 6.757, 21.286], [4.17, 3.047, 19.465]]}, "structure_after_r2SCAN": {"cell_angstrom": [10.5, 10.5, 32.0], "elements": "Si O Si O O O O O O Si O O Si O O O Si O O O Si O O O Si O O O O O Si O Si Si Si Si Si Si O O O O O Si Si O O O Si O O Si O Si Si O O Si O Si O O O O Si O O O O O Si O O O O Hf O O O O Hf O O Hf O Hf Hf O O O O O Hf O Hf O Hf O Hf Hf Hf O Hf O Hf O Hf O Hf O O Hf O O Hf O Hf O O O O O O Hf Hf Hf Hf O O O O Hf O O O O O O O O O Hf O O Tc O O O O O O O Tc Tc Tc O O O O Tc O O O Tc Tc O O O O O O O O Tc O O O O O O", "tags": "110101100111101110000000111110101111000111001001001010011001101110010001122221121222121211112112111212122211222112112211121112211222222211112212111111111111111111111111111111111111", "positions_angstrom": [[2.181, 10.255, 13.683], [7.907, 1.853, 10.161], [9.562, 9.841, 6.297], [10.186, 10.363, 10.968], [8.583, 8.67, 5.689], [2.102, 4.602, 11.658], [3.292, 2.432, 10.952], [3.155, 3.699, 7.853], [9.185, 4.072, 5.593], [3.521, 5.308, 11.315], [2.671, 0.185, 9.805], [0.97, 2.142, 11.929], [7.398, 8.16, 9.539], [2.905, 9.26, 7.585], [3.844, 8.357, 9.774], [6.058, 3.557, 9.827], [2.596, 9.196, 9.176], [1.441, 1.63, 7.288], [7.373, 2.01, 5.772], [2.531, 6.176, 7.302], [7.741, 3.559, 6.224], [5.068, 5.57, 7.582], [2.299, 7.861, 5.362], [6.284, 1.317, 8.044], [3.512, 0.848, 11.01], [1.202, 3.119, 9.563], [6.82, 5.47, 14.485], [7.321, 5.145, 11.72], [7.194, 0.207, 12.233], [8.574, 0.166, 7.314], [6.121, 10.084, 11.244], [7.752, 3.458, 7.879], [4.816, 7.735, 10.908], [6.984, 2.513, 8.973], [6.18, 3.985, 11.394], [7.745, 1.659, 11.795], [7.122, 0.737, 6.787], [2.515, 6.272, 5.685], [0.587, 4.054, 7.308], [1.112, 8.613, 9.55], [6.693, 2.761, 12.308], [3.54, 5.488, 9.706], [2.121, 0.061, 5.384], [1.067, 1.28, 5.719], [10.459, 0.923, 12.186], [4.037, 5.784, 5.208], [10.129, 0.573, 5.385], [8.965, 8.094, 10.055], [3.575, 5.255, 8.137], [0.416, 9.106, 6.809], [6.22, 7.188, 10.204], [7.108, 8.424, 6.388], [8.965, 6.92, 13.291], [5.492, 5.781, 6.022], [1.964, 9.177, 6.259], [6.874, 9.635, 9.897], [5.334, 8.87, 11.936], [1.657, 3.068, 8.024], [7.347, 8.009, 7.948], [1.839, 3.12, 11.038], [0.045, 4.168, 17.899], [6.373, 9.893, 6.229], [3.867, 6.794, 11.824], [5.089, 0.721, 10.784], [10.361, 8.775, 10.593], [0.985, 2.749, 5.01], [1.237, 5.369, 5.137], [2.685, 0.596, 14.956], [6.233, 7.219, 5.756], [6.572, 4.59, 5.696], [0.334, 4.105, 5.707], [9.135, 1.729, 12.556], [0.346, 7.993, 11.938], [2.188, 7.28, 25.082], [0.425, 2.346, 26.897], [3.937, 6.166, 25.368], [5.682, 4.76, 24.883], [10.101, 3.895, 20.844], [3.956, 0.653, 23.228], [7.441, -0.46, 26.834], [5.595, -0.725, 22.789], [3.933, 2.35, 26.895], [0.431, -0.463, 26.839], [3.93, 0.915, 25.37], [2.168, 3.252, 20.978], [0.437, 6.163, 25.375], [9.332, 4.548, 22.714], [7.429, 2.349, 26.893], [5.593, 3.105, 21.306], [9.208, 5.812, 15.887], [2.169, 8.375, 21.258], [9.841, 9.068, 18.344], [9.179, 3.499, 26.47], [9.153, 1.332, 21.716], [5.726, 4.464, 22.782], [2.175, -0.497, 24.885], [9.272, -0.512, 22.718], [0.494, 3.327, 23.103], [7.199, 1.765, 21.323], [2.179, 3.498, 26.47], [2.139, -0.726, 22.794], [5.681, 2.031, 25.075], [0.389, 7.373, 21.449], [3.929, 4.79, 26.836], [0.427, 0.913, 25.368], [3.943, 7.598, 26.897], [1.041, 4.718, 19.637], [0.49, 5.922, 23.145], [5.682, 3.5, 26.464], [7.436, 7.599, 26.894], [5.687, 7.283, 25.073], [3.804, 7.222, 21.572], [0.33, 6.472, 19.646], [9.18, 4.759, 24.889], [2.185, 4.508, 22.789], [5.896, 5.848, 21.18], [9.19, 8.751, 26.466], [9.19, 7.281, 25.081], [2.208, 0.707, 21.339], [5.52, 0.562, 21.243], [0.4, 8.657, 23.166], [0.442, 7.596, 26.902], [3.985, 5.893, 23.157], [3.882, 1.938, 21.51], [0.548, 1.956, 21.496], [7.432, 0.915, 25.364], [5.69, 8.748, 26.465], [7.256, 5.903, 23.248], [7.604, 8.517, 22.643], [5.684, -0.494, 24.883], [7.428, 4.792, 26.842], [7.437, 6.166, 25.369], [3.933, -0.46, 26.838], [2.178, 2.027, 25.085], [9.185, -0.494, 24.878], [2.173, 4.755, 24.887], [7.631, 3.42, 22.614], [0.499, 0.67, 23.212], [3.849, 3.354, 23.015], [2.77, 4.971, 18.361], [0.431, 4.788, 26.847], [2.188, 8.748, 26.47], [7.303, 0.539, 23.154], [9.179, 2.033, 25.076], [8.979, 4.627, 17.132], [5.31, 2.963, 16.98], [3.07, 0.148, 12.399], [7.92, 0.061, 19.911], [3.052, 3.516, 14.828], [10.159, 8.427, 15.023], [2.385, 2.358, 17.247], [0.592, 2.481, 15.217], [3.705, 6.397, 17.928], [5.547, 1.919, 18.272], [2.204, 2.303, 15.584], [8.967, 6.334, 21.628], [2.158, 8.638, 13.914], [0.084, 1.112, 19.524], [9.11, 4.16, 13.707], [7.233, 7.086, 21.509], [6.952, 2.38, 19.232], [9.845, 9.068, 21.043], [0.605, 0.075, 13.395], [9.309, 0.089, 18.83], [0.518, 7.727, 13.794], [2.837, 7.371, 16.866], [4.046, 7.247, 19.415], [5.71, 0.363, 17.67], [3.853, 8.63, 23.076], [4.749, 4.455, 11.894], [7.919, 5.205, 18.311], [8.82, 0.854, 17.419], [8.295, 3.284, 16.379], [8.086, 5.435, 13.402], [5.135, 5.945, 17.184], [7.624, 7.516, 19.961], [0.99, 6.177, 14.157], [5.605, 8.219, 21.442], [2.258, 5.781, 21.19], [4.147, 1.98, 19.318]]}, "run_times": ["melt and quench of 2 cells with the learned potential PET-MAD, 64 runs (180 atoms): 2,883 to 8,793 s each on 4 vCPUs (AMD EPYC, Intel Xeon).", "r²SCAN relaxation, 114 runs (180 atoms): 167 to 1,161 s each on 16 vCPUs (AMD EPYC, Intel Xeon).", "HSE06 single point, 4 runs (180 atoms): 916 to 1,909 s each on 16 vCPUs (AMD EPYC, Intel Xeon).", "r²SCAN relaxation (180 atoms): 895 s on 16 vCPUs (AMD EPYC)."]}